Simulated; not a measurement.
{"formula": "Sr2Pd4InAs3", "space_group": "P-4m2", "property": "plasma frequency and Fermi velocity", "method": {"name": "r²SCAN", "program": "The DFT code and BoltzTraP2 26.3.1", "known_error": "In our tests on 28 metals, its plasma frequencies missed the measured ones by 13% in the median and were mostly too high, most of all in the magnets Fe and FeSn, at 1.7 and 2.6 times the measured."}, "notes": ["BoltzTraP2 interpolated the bands from 1650 irreducible k-points. The sums over the Fermi surface are at 300 K, without spin–orbit coupling. The plasma frequency is Drude's, unscreened. All electrons are taken to have one mean free path λ, which isn't calculated. Correlations that make electrons heavier are left out."], "values": {"plasma_frequency_eV": 4.18, "rms_fermi_velocity_1e5_m_per_s": 5.06, "resistivity_times_mean_free_path_1e-16_ohm_m2": 14.8, "lowest_plasma_frequency_eV": 3.31, "highest_plasma_frequency_eV": 4.56, "resistivity_times_mean_free_path_along_best_axis_1e-16_ohm_m2": 12.5, "resistivity_times_mean_free_path_along_worst_axis_1e-16_ohm_m2": 23.3}, "structure": {"cell": {"a": 4.386, "c": 10.703}, "sites": [["Sr", "2g", 0, 0.5, 0.2377], ["Pd", "1a", 0, 0, 0], ["Pd", "1b", 0.5, 0.5, 0], ["Pd", "2g", 0, 0.5, 0.6422], ["In", "1c", 0.5, 0.5, 0.5], ["As", "1d", 0, 0, 0.5], ["As", "2g", 0, 0.5, 0.8743]], "relaxed_in": "r²SCAN", "starting_structure": "a calculated one from the Alexandria database"}, "ground_state": {"method": "r²SCAN", "program": "dft", "energy_above_hull_meV_per_atom": 76, "magnetic_order": "none"}, "notes_on_the_results": {"notes": ["The plasma frequency is 4.56 eV in the ab plane and 3.31 along c, with a root mean square of 4.18. On their own k-mesh, these sums have 0.54 states per eV and atom at the Fermi level.", "The resistivity times λ is 12.5 × 10⁻¹⁶ Ω m² in the ab plane and 23.3 along c, with a harmonic mean of 14.8."]}, "run_times": {"this_property": ["r²SCAN single point with band energies (10 atoms, 256 k-points, bands at 50 k-points): 28 s on 4 vCPUs (AMD EPYC).", "r²SCAN single point with band energies, 9 runs (10 atoms, 256 k-points): from 15 s (bands at 105 k-points) to 41 s (bands at 825 k-points) on 16 vCPUs (AMD EPYC), summing to 4.8 min.", "BoltzTraP2, band interpolation and Boltzmann transport, 5 runs (10 atoms, 6 bands): from 3 s (50 irreducible k-points) to 22 s (1,650 irreducible k-points) on 4 vCPUs (AMD EPYC), summing to 41 s.", "Together these used 81 vCPU-minutes."]}}